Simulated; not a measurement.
{"formula": "HfFe6Zn6", "space_group": "Immm", "property": "relaxed structure and formation energy", "method": {"name": "r²SCAN", "program": "dft", "known_error": "On magnetic metals in our tests, it missed measured formation enthalpies by 0.08 eV per atom and volumes by 2% on average. Its competing phases and elements may have used any of our builds. Put on one zero, their energies agreed within 0.13 meV per atom in nine of ten, but about one magnetic run in fifty ended in another state."}, "notes": ["A learned potential took the relaxation's first steps, and DFT finished it. No distortion of lower symmetry was looked for, except any that an order of spins or orbitals brings, so the crystal may be unstable against one.", "The values with spin–orbit coupling rest on a further run, with no atom moved and the spins started along c. All the others leave it out.", "The hull is built from a list of measured and predicted phases of these elements, in the same method. Most of those were relaxed by a learned potential and then loosely by DFT, which in a few left the potential's cell as it was.", "In our tests the cohesive energies of 22 transition metals missed by 0.4 eV per atom on average, and a compound carries its elements' errors in proportion.", "The states at the Fermi level are averaged over about 0.1 eV.", "A label such as Fe1 counts that element's sites, in the structure's order.", "The formation energy is relative to hcp Hf, ferromagnetic bcc Fe and hcp Zn.", "Our list of phases has no other structure of this formula, so none was compared.", "r²SCAN puts the magnetic metals Cr, Fe and Co too low in energy beside many of their compounds, so one that has been made can seem unstable, most of all where that element is among its competing phases. In our tests, the formation energies of CoSb, Co₂P, Zr₂Co, HfCo₂, FeGe, FeSi and Cr₃Si lay about 0.1 to 0.2 eV per atom above measured ones, but those of Pt's alloys with Cr or Fe (CrPt₃, FePt, FePt₃ and Fe₃Pt) lay about as far below.", "r²SCAN can give a metal moments that are too large, or that the real one lacks, and can choose the wrong order."], "values": {"formation_energy_eV_per_atom": 0.001, "energy_above_hull_meV_per_atom": 96, "cohesive_energy_eV_per_atom": 3.32, "band_gap_eV": 0.0, "states_at_fermi_level_per_eV_per_atom": 0.53, "unenhanced_sommerfeld_coefficient_mJ_per_K2_per_mol_of_atoms": 1.25, "density_g_per_cm3": 8.54, "volume_Å3_per_atom": 13.54, "magnetic_order": "ferromagnetic", "kind_of_order_is_decided_in_this_method": true, "net_moment_μB_per_formula_unit": 13.09, "formation_energy_with_spin_orbit_eV_per_atom": 0.001, "band_gap_with_spin_orbit_eV": 0.0, "states_at_fermi_level_with_spin_orbit_per_eV_per_atom": 0.51, "dimensions_of_bonding": 3, "is_polar": false, "nearest_neighbours_Å": {"Fe–Fe": 2.42, "Fe–Zn": 2.48, "Zn–Zn": 2.57, "Hf–Zn": 2.9}, "neighbours": {"Hf": "8 Zn (2 at 2.90, 2 at 2.97 and 4 at 3.00 Å) and 12 Fe (4 at 3.04 and 8 at 3.25 Å)", "Fe1": "4 Fe at 2.46 Å, 6 Zn (2 at 2.55, 2 at 2.64 and 2 at 2.76 Å) and 2 Hf at 3.04 Å [distorted icosahedron]", "Fe2": "4 Fe (2 at 2.42 and 2 at 2.46 Å), 6 Zn (2 at 2.48, 2 at 2.56 and 2 at 2.60 Å) and 2 Hf at 3.25 Å [icosahedron]", "Zn1": "7 Zn (1 at 2.57, 2 at 2.70 and 4 at 3.07 Å), 6 Fe (4 at 2.60 and 2 at 2.76 Å) and 1 Hf at 2.97 Å", "Zn2": "6 Fe (4 at 2.48 and 2 at 2.55 Å), 4 Zn (2 at 2.70 and 2 at 2.84 Å) and 2 Hf at 3.00 Å [distorted icosahedron]", "Zn3": "6 Fe (4 at 2.56 and 2 at 2.64 Å), 7 Zn (1 at 2.77, 2 at 2.84 and 4 at 3.07 Å) and 1 Hf at 2.90 Å"}, "lowest_mixture_of_other_formulas": [{"formula": "Hf5Zn39", "space_group": "C2/m", "share_of_atoms": 0.521, "formation_energy_eV_per_atom": -0.155, "structure_is_by_analogy": true}, {"formula": "Fe", "share_of_atoms": 0.373}, {"formula": "HfFe5", "space_group": "F-43m", "share_of_atoms": 0.106, "formation_energy_eV_per_atom": -0.133, "structure_is_by_analogy": true}], "energy_above_that_mixture_meV_per_atom": 96}, "structure": {"cell": {"a": 4.838, "b": 8.503, "c": 8.56}, "sites": [["Hf", "2a", 0, 0, 0], ["Fe", "4j", 0.5, 0, 0.2148], ["Fe", "8k", 0.25, 0.25, 0.25], ["Zn", "4g", 0, 0.3489, 0], ["Zn", "4h", 0, 0.2921, 0.5], ["Zn", "4i", 0, 0, 0.3384]], "relaxed_in": "r²SCAN", "before_relaxation": {"source": "a calculated one from the Alexandria database", "space_group": "Immm", "cell": {"a": 4.86, "b": 8.53, "c": 8.533}, "sites": [["Hf", "2a", 0, 0, 0], ["Fe", "4j", 0.5, 0, 0.2201], ["Fe", "8k", 0.25, 0.25, 0.25], ["Zn", "4g", 0, 0.3482, 0], ["Zn", "4h", 0, 0.2989, 0.5], ["Zn", "4i", 0, 0, 0.3355]]}}, "run_times": {"relaxation_and_ground_state": ["The learned potential PET-OMat, first guess at the structure, which DFT may not use (13 atoms): 13 s on 4 vCPUs (AMD EPYC).", "r²SCAN single point (13 atoms, 48 k-points, spin-polarised): 37 s on 4 vCPUs (Intel Xeon).", "r²SCAN single point (13 atoms, 256 k-points, spin-polarised, light settings): 18 s on 16 vCPUs (AMD EPYC).", "r²SCAN relaxation, 5 runs (spin-polarised): from 27 s (13 atoms, 256 k-points, 6 steps) to 94 s (52 atoms, 64 k-points, 4 steps) on 16 vCPUs (AMD EPYC), summing to 4.7 min.", "r²SCAN single point (13 atoms, 256 k-points, light settings): 13 s on 4 vCPUs (Intel Xeon).", "r²SCAN single point, 18 runs (spin-polarised): from 11 s (13 atoms, 256 k-points, light settings) to 1.7 min (52 atoms, 150 k-points) on 16 vCPUs (AMD EPYC), summing to 8.4 min.", "r²SCAN single point with band energies (13 atoms, 600 k-points, bands at 228 k-points, spin-polarised): 39 s on 16 vCPUs (AMD EPYC).", "r²SCAN single point with density of states (13 atoms, 144 k-points, 1,152-point k-mesh for the density of states, spin-polarised): 27 s on 16 vCPUs (AMD EPYC).", "r²SCAN+SOC single point with density of states (13 atoms, 144 k-points, 1,152-point k-mesh for the density of states): 64 s on 16 vCPUs (AMD EPYC).", "Together these used 4.2 vCPU-hours."]}}